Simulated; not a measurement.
{"formula": "CaAgSbTe3", "space_group": "P2_1/m", "property": "point defect", "of": {"defect": "Dy on Ca's site"}, "method": {"name": "r²SCAN+rVV10 supercell at one k-point, searched from several starting structures in PBEsol, corrected for its size, and set against HSE06's band edges, with the 4f electrons of Dy held in the core, as many as Dy³⁺ has", "program": "VASP 6.6.1, with our DFT code for the band edges and the permittivity, and pydefect 0.10.1 for the correction", "known_error": "This sort of defect wasn't checked systematically, but donors' levels deeper than 0.1 eV were 0.4 eV from measured ones on average, and anion vacancies' 0.6 eV; any level at which the 4f shell of Dy gains or loses an electron is missing, and so is any charge that needs one; formation energies were 0.5 eV off for Schottky and Frenkel pairs, nearly all in halides, and a like calculation of neutral oxygen vacancies was 0.8 eV off."}, "notes": ["Charges from +1 to −1 were calculated, in a supercell of 48 atoms whose images lie 11.6 Å apart. There, at one mean-value k-point, away from Γ, VASP relaxed eleven defect structures with PBEsol, and then, with r²SCAN+rVV10, the best at each charge that the defect held. A relaxation stops, often at its first step in the second functional, once it is predicted to gain under 4 meV more in the first or 8 meV in the second, and that gain is counted. One that runs out of steps may have up to 50 meV left. The size correction (after Kumagai and Oba) uses a static permittivity of 28 to 100 by axis.", "This Dy has its usual valence at a charge of +1, so at −1 the last electrons may be trapped on the host's atoms beside it. Only the nearest neighbours are listed, so longer bonds may be left out.", "The remaining notes are on the crystal's structure and ground state.", "r²SCAN+rVV10 puts Cu's and Ag's filled d levels too high, so such a compound's gap is typically 0.6 to 1.1 eV too narrow, and can close.", "With spin–orbit coupling a gap in r²SCAN+rVV10 is usually too narrow, so it needn't be nearer the real one than the gap without."], "caution": "Some of these results are doubtful; see the notes after them.", "structure": {"cell": {"a": 8.771, "b": 4.334, "c": 9.632, "beta": 102}, "sites": [["Ag", "2e", 0.0758, 0.25, 0.0797], ["Ca", "2e", 0.1802, 0.25, 0.7575], ["Sb", "2e", 0.6698, 0.25, 0.6532], ["Te", "2e", 0.0972, 0.25, 0.3831], ["Te", "2e", 0.5792, 0.25, 0.3379], ["Te", "2e", 0.7372, 0.25, 0.9901]], "relaxed_in": "r²SCAN+rVV10", "starting_structure": "a calculated one from the Alexandria database"}, "values": {"host_band_gap_eV": 1.22, "stable_charges": [1, -1], "transition_levels": [{"charges": "+1/-1", "above_valence_band_eV": 1.02, "below_conduction_band_eV": 0.2}], "formation_energy_with_fermi_level_at_valence_band_top_eV": {"+1": -0.25, "-1": 1.79}, "formation_energy_with_fermi_level_in_mid_gap_eV": 0.36, "growth_for_these_energies": {"favours_the_defect": "most", "chemical_potentials_from_elements_at_0_K_eV": {"Dy": -3.88, "Ca": -3.65}, "in_equilibrium_with": ["the phases into which the crystal would decompose, in its place", "solid Ag₂Te from the Materials Project", "solid CaTe from the Materials Project", "solid Sb₂Te₃ from the Materials Project", "solid Sb₈Te₉", "solid DyAgTe₂ from the Materials Project"]}}, "ground_state": {"method": "r²SCAN+rVV10", "program": "our DFT code", "energy_above_hull_meV_per_atom": 73, "magnetic_order": "none"}, "notes_on_the_results": {"notes": ["Aligned by the mean electrostatic potential, HSE06's valence-band top lies 0.26 eV below r²SCAN+rVV10's, and its conduction-band bottom 0.06 eV above r²SCAN+rVV10's, whose gap is 0.90 eV with the supercell's settings. These values leave out spin–orbit coupling, which narrows the ground state's gap by 0.22 eV. Unless it is said below, a deep level stays put while those edges move, so its depth changes by that edge's shift.", "The level (+1/−1) takes more than one electron at once (negative U), and there the charge 0 lies 0.12 eV higher with its electron self-trapped (and its self-interaction taken out).", "At a charge of +1, it has 7 Te at 3.14 to 3.39 Å and 3 Ag at 3.47 to 3.74 Å, where Ca had 7 Te at 3.22 to 3.53 Å and 3 Ag at 3.41 to 3.70 Å. At a charge of −1, it has 7 Te at 3.00 to 3.47 Å and 3 Ag at 3.39 to 3.70 Å, where Ca had 7 Te at 3.22 to 3.53 Å and 3 Ag at 3.41 to 3.70 Å, and 2 Sb atoms have moved 0.7 Å off their sites.", "These energies put the crystal 73 meV per atom above its competing phases of other formulas, so it is taken as level with them, which narrows the chemical potentials' range or fixes them.", "The 4f electrons of Dy are held in the core, so any band edge, level or trapping that they would bring is left out. At a charge of −1 the extra electrons spread widely from each of the search's usual starting structures that settled in PBEsol, whose conduction band lies too low. So four distorted starting structures were relaxed again at a k-point where that band lies 0.11 eV higher. The lowest structure that kept those electrons localised was relaxed in r²SCAN+rVV10 at the usual k-point, and kept them there too.", "These further numbers aren't settled. The distortion that traps the electron costs 0.29 eV, so that its light would peak at 0.84 eV.", "With the Fermi level at the valence-band top, the formation energy is 0.88 eV at a charge of 0. By these runs that charge is never stable.", "With the Fermi level less than 0.25 eV above the valence-band top its energy is below zero, so it would form until it had pushed the Fermi level back. No growth is in equilibrium with so unstable a crystal. Its own atoms' chemical potentials are on average 0.07 eV higher than those that are used, and one element's may be many times that, which would shift the formation energies, but not the levels."]}, "run_times": {"this_property": ["Our DFT code, r²SCAN single point, 2 runs (12 atoms): 12 s (30 k-points) and 23 s (120 k-points) on 4 vCPUs (AMD EPYC).", "Our DFT code, r²SCAN single point with band energies (12 atoms, 72 k-points, bands at 92 k-points): 21 s on 16 vCPUs (AMD EPYC).", "Our DFT code, r²SCAN single point with band energies, 3 runs (12 atoms): from 26 s (72 k-points, bands at 21 k-points) to 33 s (70 k-points, bands at 4 k-points) on 4 vCPUs, summing to 88 s.", "Our DFT code, HSE06 single point with band energies (12 atoms, 48 k-points, bands at 4 k-points): 3.1 min on 16 vCPUs (AMD EPYC).", "Our DFT code, HSE06 single point (12 atoms, 48 k-points): 1.9 min on 16 vCPUs (AMD EPYC).", "Our DFT code, r²SCAN DFPT Γ-point phonons, permittivity and Born charges with their ground state (12 atoms, 72 k-points, 216-point k-mesh for the density and further k-points of its own for the field's response): 8.4 min on 16 vCPUs (Intel Xeon).", "pydefect, finite-size charge corrections, 14 runs: 2 to 3 s each on 4 vCPUs, summing to 34 s.", "Its runs, timed or not, include those on the perfect crystal, and any on an element, but not those behind its hull of competing phases."]}}